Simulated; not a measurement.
{"formula": "Au2Ga", "space_group": "P2_1/m", "property": "orbital make-up of the electronic states", "method": {"name": "r²SCAN, with Löwdin's projections of the states", "program": "our DFT code", "known_error": "In our tests on 61 crystals, our DFT code and VASP agreed within 0.05 eV on a centre and 1 point on a share nine times in ten, but another choice of orbitals often changes a share by 10 to 60% of itself, and typically moves a centre by 0.1 eV, or by 0.3 for an early metal's d and 0.7 for a metal's p."}, "notes": ["Our DFT code projects the states on free atoms' orbitals, made orthogonal by Löwdin's method, and our own script averages over energy, so counts and shares are approximate.", "A shell's centre is the mean energy of the middle 80% of its filled states, over all its element's atoms, and its marks are the means around their 10% and 90% points. Its count includes its share of the bonds, so a formally empty shell has one too.", "Energies are from the Fermi level, and states are counted down to −12 eV, or −17 for Ga 4s and Ga 4p. A shell may have gaps between its marks, so its centre is a mean and needn't be a level. Weight in a distant band can pull a mark far out, and the centre too.", "Densities of states are of both spins, and are converged to about 5%, except beside narrow peaks and in dips. Those at the Fermi level are averaged over about 0.1 eV, so beside a steep edge they take in its tail.", "The rest of the states lies in shells that aren't named, such as most elements' outer s, or in no orbital, as between the atoms. Most metals' empty p shells aren't projected on, so their neighbours' counts and shares take in part of that weight.", "These states are calculated without spin–orbit coupling, which would split Au 5d."], "structure": {"cell": {"a": 5.614, "b": 3.603, "c": 5.635, "beta": 105.03}, "sites": [["Au", "2e", 0.1667, 0.25, 0.4158], ["Au", "2e", 0.1902, 0.25, 0.9203], ["Ga", "2e", 0.5807, 0.25, 0.7599]], "relaxed_in": "r²SCAN", "starting_structure": "a calculated one from the Alexandria database"}, "values": {"filled_shells": {"Au 5d": {"electrons_per_atom": 9.6, "centre_eV": -4.81, "lower_mark_eV": -6.5, "upper_mark_eV": -3.2}, "Ga 4s": {"electrons_per_atom": 1.4, "centre_eV": -6.56, "lower_mark_eV": -9.5, "upper_mark_eV": -1.1}, "Ga 4p": {"electrons_per_atom": 2.2, "centre_eV": -4.14, "lower_mark_eV": -7.9, "upper_mark_eV": -0.6}}, "states_at_the_fermi_level_per_eV_per_atom": 0.31, "mean_states_per_eV_per_atom_in_ranges_from_the_fermi_level": {"−1.5 to 0 eV": 0.31, "−0.3 to 0 eV": 0.32, "0 to 0.3 eV": 0.29, "0 to 1.5 eV": 0.28}, "shares_at_the_fermi_level_percent": {"Ga 4p": 39, "Au 5d": 22, "Ga 4s": 15, "the rest": 25}, "states_at_the_fermi_level_per_eV_per_atom_of_its_element": {"Au 5d": 0.1, "Ga 4s": 0.14, "Ga 4p": 0.36}}, "ground_state": {"method": "r²SCAN", "program": "our DFT code", "energy_above_hull_meV_per_atom": 3, "magnetic_order": "none"}, "notes_on_the_results": {"notes": ["Within 1.5 eV of the Fermi level the density of states, per eV and atom and averaged over about 0.1 eV, is highest (0.39) at −0.45 eV. Within 1.5 eV of the Fermi level it is lowest (0.25) at the lower end of that range."]}, "run_times": {"this_property": ["Our DFT code, r²SCAN single point with density of states (6 atoms, 490 k-points, 2,592-point k-mesh for the density of states): 42 s on 16 vCPUs (Intel Xeon)."]}}